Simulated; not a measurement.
{"formula": "CaMgSi2O6", "space_group": "C2/c", "property": "relaxed structure and ground state", "method": {"name": "MS2", "program": "VASP 6.6.1", "in_general": "The crystal is relaxed with density functional theory in VASP, a plane-wave PAW code, using MS2, a meta-GGA functional, with spin. DFT starts from a learned potential's guess (PET-MAD or PET-OMat) where that lies near the starting structure, and from the starting structure too where the guess goes far. A few collinear magnetic orders are tried wherever a moment survives, and the relaxation keeps the starting symmetry unless such an order lowers it. All this is at 0 K, for perfectly ordered crystals, without zero-point energy, spin–orbit coupling, a Hubbard U or long-range dispersion forces. VASP gives the energies, forces and stresses, and our own optimiser moves the atoms and the cell, with the stress corrected for the finite cutoff. In our tests, runs on one structure settled in states up to 0.17 eV per atom apart, and volumes were up to 8% too small."}, "structure": {"cell": {"a": 9.759, "b": 8.901, "c": 5.249, "beta": 105.98}, "sites": [["Ca", "4e", 0, 0.1986, 0.25], ["Mg", "4e", 0, 0.5916, 0.25], ["Si", "8f", 0.2142, 0.0937, 0.7703], ["O", "8f", 0.1149, 0.4126, 0.1422], ["O", "8f", 0.1386, 0.2507, 0.6807], ["O", "8f", 0.1491, 0.0176, 0.0037]], "relaxed_in": "MS2", "starting_structure": "a measured one from the Crystallography Open Database", "before_relaxation": {"space_group": "C2/c", "cell": {"a": 9.74, "b": 8.917, "c": 5.25, "beta": 105.87}, "sites": [["Ca", "4e", 0, 0.1985, 0.25], ["Mg", "4e", 0, 0.5919, 0.25], ["Si", "8f", 0.2138, 0.0932, 0.7706], ["O", "8f", 0.1155, 0.4131, 0.1419], ["O", "8f", 0.1391, 0.2502, 0.6822], ["O", "8f", 0.1493, 0.0174, 0.0046]]}}, "values": {"volume_Å3_per_atom": 10.96, "density_g_per_cm3": 3.28, "formation_energy_eV_per_atom": -3.002, "band_gap_eV": 5.61, "least_direct_gap_eV": 5.61, "magnetic_order": "none"}, "measured": ["Measured at an unlisted temperature: a = 9.740 Å, b = 8.917 Å, c = 5.250 Å and β = 105.87° (Thompson and Downs, American Mineralogist, 2007; COD 1000007). The relaxed volume is 0.1% smaller. In the measured cell, the relaxed fractional coordinates put every atom within 0.01 Å of its measured place."], "notes_on_the_results": {"notes": ["Relaxed CaMgSi₂O₆: space group C2/c, 20 atoms in the primitive cell, 10.96 Å³ per atom, 3.28 g/cm³", "Neighbours: Ca has 8 O at 2.34 to 2.72 Å. Mg has 6 O (2 at 2.05, 2 at 2.06 and 2 at 2.11 Å) [MgO₆ octahedron, angles 82 to 94°]. Si has 4 O at 1.59 to 1.69 Å [SiO₄ tetrahedron, angles 103 to 118°]. O1 has 1 Si at 1.60 Å, 2 Mg at 2.06 and 2.11 Å and 1 Ca at 2.36 Å. O2 has 1 Si at 1.59 Å, 1 Mg at 2.05 Å and 1 Ca at 2.34 Å. O3 has 2 Si at 1.67 and 1.69 Å (135° apart) and 2 Ca at 2.56 and 2.72 Å. The shortest Mg–Mg distance is 3.09 Å, Ca–Si 3.09 Å, Si–Si 3.11 Å, Mg–Si 3.20 Å and Ca–Mg 3.22 Å.", "Formation energy: −3.002 eV per atom, from fcc Ca (space group Fm-3m), hcp Mg (space group P6_3/mmc), Si (space group Fd-3m) and O₂ molecules.", "Magnetism: no moments survive from a start with parallel spins.", "Band gap (MS2): 5.61 eV, direct, at Γ."]}, "run_times": {"this_calculation": ["VASP, MS2 single point (20 atoms, 24 k-points, spin-polarised, light settings): 5.5 min on 4 vCPUs (AMD EPYC).", "VASP, MS2 single point (20 atoms, 90 k-points): 3.0 min on 16 vCPUs (AMD EPYC).", "The learned potential PET-OMat, finite-difference Hessian to precondition DFT's relaxation (20 atoms): 13 s on 4 vCPUs (AMD EPYC).", "VASP, MS2 relaxation (20 atoms, 24 k-points, 3 steps): 2.1 min on 16 vCPUs (Intel Xeon).", "VASP, MS2 single point with band energies (20 atoms, 45 k-points, bands at 111 k-points): 8.7 min on 16 vCPUs (AMD EPYC).", "Together these used 4.0 vCPU-hours."]}}